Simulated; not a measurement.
{"material": "amorphous HfO₂", "defect": "interstitial Fe", "method": "These results are calculated by density functional theory, in the hybrid HSE06 unless a key names another functional. The film is modelled by 6 periodic cells, with no surface, which were chosen from 12 for a low energy and a wide gap. First the learned potential PET-MAD-S 1.6 quenched them from the melt at about 70 K/ps, with springs to keep hot anions from pairing. r²SCAN then aged each by keeping whichever of over 100 local disturbances lowered it, and r²SCAN+rVV10 relaxed it to zero stress. Plain r²SCAN then relaxed its atoms once more. Each site is a random hollow of a cell. The film only relaxes about the defect, and isn't melted or annealed with it, so an impurity that was there during growth may be bonded otherwise. The search can move the defect by a bond or more, and to another place at each charge. Our plane-wave PAW DFT code relaxed each charge at fixed volume and spin, first in r²SCAN (500 eV) from distorted starts and from the neighbouring charges' structures, and then in HSE06 (450 eV) from the best of those, at Γ. Spin–orbit coupling and zero-point motion are left out. Charged cells have Kumagai and Oba's correction, and vertical levels that of Gake et al., both in our own code, with the film's dielectric constants from perturbation theory in r²SCAN, at Γ in one to three of its cells.", "known_error": "In our tests, mostly on vacancies, H and main-group guests in oxides and nitrides, a site's thermodynamic level in HSE06 moved by 0.05 eV in VASP at the same structures (root mean square), by 0.2 in a cell four times as large, and by 0.2 with 60% more starts, which moved a mean of six sites by 0.1. Most hardly moved, and a few by 1 eV or more. Those starts moved HSE06's vertical levels by 0.4 eV, and formation energies in both HSE06 and r²SCAN by 0.2, apart from two sites in Si₃N₄. Where we compared them, HSE06's gaps of such cells lay from about 1.5 eV under measured ones (SiO₂ and AlN) to about 1 over (Nb₂O₅), so whether a level near an edge is in a real film's gap isn't settled.", "check_against_measurements": "In HSE06, eleven vertical levels in amorphous oxides were 0.9 eV from measured absorption, photoemission and detrapping energies (root mean square), which misses our bar of 0.6, though an absorption also has the attraction that these leave out. The error in a change was 1.2 eV, against 2.1 for predicting none. HSE06's thermodynamic levels in two silicate glasses failed against redox potentials in melts: under 80% of pairs were in order, and changes were worse than predicting none. A melt compensates each charge and these cells don't, and the errors follow the defect's charge, by about 1 eV for each unit.", "definitions": "A level is the Fermi level at which two relaxed charges are equal in energy, whatever barrier lies between them. A vertical level keeps the atoms of its first charge, and has no attraction between electron and hole. Each method's edges are its own highest filled and lowest empty levels of the same cell with nothing added. They can be tail states, and they and the film's own traps can lie on the miscoordinated atoms that a fast quench leaves. U is the level at which a charge gains an electron less that at which it loses one. It is given only at sites where every carrier is on or beside the defect, and the spin on the Fe changes in both steps with no bond between anions made or broken, so its mean needn't be the difference of the mean levels. A carrier counts as spread if under about half of it lies in a sphere of 15 atoms' volume. So small a cell can't hold a shallow, hydrogen-like state. A state with no unpaired electron is spin-restricted. Each method has its own state of each charge, which is the lowest that it found, except that one with a spread carrier has to be 0.7 eV lower to count, and one with a carrier trapped elsewhere 0.5 eV. Charges that weren't tried can be lower, as the film itself can trap further carriers. A bond is any contact within 0.45 Å of the covalent radii's sum that no third atom bridges at over 80°. Formation energies have the Fermi level at the method's own valence edge, and exchange atoms with bcc Fe. They leave out what the glass itself gained, where undoing the defect shows a gain. If the Fe held all the change, its formal valence would be the charge. An atom's spin or share is that in its Voronoi cell.", "charges_tried": ["+4", "+3", "+2", "+1", "0"], "site": "2 of 6", "caution": "Some of these results are doubtful; see the notes after them.", "place_angstrom": [5.45, 10.33, 9.9], "the_host_cells_atoms_by_number_of_bonds_in_r2scan": {"Hf": {"6": 9, "7": 20, "8": 6, "9": 1}, "O": {"2": 1, "3": 37, "4": 32, "5": 2}}, "structure_before_relaxing_made_from_the_r2scan_host": {"lattice_angstrom": [[10.716, 0.198, -0.135], [0.195, 10.856, 0.181], [-0.131, 0.181, 10.721]], "positions_angstrom": {"Hf1": [1.67, 3.96, 5.41], "Hf2": [6.84, 9.04, 3.73], "Hf3": [1.4, 0.49, 5.13], "Hf4": [10.37, 1.7, 2.47], "Hf5": [6.75, 5.89, 2.44], "Hf6": [5.94, 1.47, 8.75], "Hf7": [9.3, 11.17, 10.78], "Hf8": [10.06, 5.91, 7.61], "Hf9": [9.34, 3.9, 4.69], "Hf10": [2.89, 4.46, 9.14], "Hf11": [5.9, 4.32, 7.35], "Hf12": [5.94, 4.17, 10.67], "Hf13": [2.96, 1.64, 7.52], "Hf14": [10.06, 9.2, 4.92], "Hf15": [5.26, 6.97, 9.06], "Hf16": [3.14, 9.58, 9.57], "Hf17": [7.66, 6.71, 5.67], "Hf18": [6.6, 9.41, 0.5], "Hf19": [2.44, 4.19, 1.81], "Hf20": [4.82, 9.37, 6.46], "Hf21": [9.97, 4.2, 0.06], "Hf22": [1.61, 8.99, 2.24], "Hf23": [10.19, 6.52, 2.88], "Hf24": [7.77, 9.19, 8.01], "Hf25": [6.88, 1.93, 2.2], "Hf26": [0.23, 10.12, 8.13], "Hf27": [4.4, 6.13, 4.87], "Hf28": [4.11, 7.13, 1.28], "Hf29": [2.0, 7.46, 6.84], "Hf30": [1.72, 1.21, 0.14], "Hf31": [8.98, 7.84, 10.76], "Hf32": [9.47, 2.66, 7.6], "Hf33": [4.57, 2.64, 4.63], "Hf34": [1.31, 6.86, 10.36], "Hf35": [4.22, 10.75, 2.73], "Hf36": [7.54, 0.67, 5.51], "O37": [5.91, 6.32, 6.53], "O38": [1.08, 9.46, 6.24], "O39": [8.3, 10.36, 4.19], "O40": [10.89, 7.74, 1.1], "O41": [1.42, 5.94, 8.25], "O42": [3.9, 3.96, 0.49], "O43": [8.36, 4.91, 6.44], "O44": [4.77, 8.72, 10.52], "O45": [1.63, 2.27, 1.87], "O46": [2.92, 12.92, 5.52], "O47": [9.86, 4.17, 8.78], "O48": [5.77, 6.01, 0.48], "O49": [3.08, 4.05, 3.8], "O50": [10.38, 2.18, 0.23], "O51": [2.34, 2.45, 9.4], "O52": [8.77, 2.79, 3.06], "O53": [10.02, 6.48, 9.68], "O54": [5.26, 10.09, 4.49], "O55": [4.22, 5.5, 7.98], "O56": [8.57, 6.46, 1.55], "O57": [6.48, 1.84, 4.32], "O58": [3.57, 8.38, 7.98], "O59": [6.67, 10.97, 7.29], "O60": [7.33, 10.84, 9.79], "O61": [0.13, 5.08, 4.43], "O62": [7.0, 8.8, 5.87], "O63": [0.42, 2.4, 4.34], "O64": [8.83, 2.14, 5.75], "O65": [1.35, 4.74, 10.56], "O66": [10.68, 10.97, 4.02], "O67": [6.36, 8.0, 1.96], "O68": [7.37, 2.75, 7.96], "O69": [8.59, 9.35, 1.06], "O70": [3.64, 8.67, 2.54], "O71": [2.53, 3.62, 7.25], "O72": [4.54, 1.8, 2.78], "O73": [8.55, 0.98, 1.52], "O74": [10.65, 4.05, 6.44], "O75": [2.51, 5.83, 5.66], "O76": [3.22, 0.0, 0.67], "O77": [6.55, 5.36, 8.98], "O78": [4.63, 5.95, 2.85], "O79": [8.79, 7.82, 4.11], "O80": [1.26, 8.44, 8.75], "O81": [4.18, 0.38, 8.78], "O82": [0.54, 10.55, 1.32], "O83": [3.32, 10.74, 6.54], "O84": [2.19, -0.24, 3.37], "O85": [8.21, 5.38, 3.88], "O86": [5.37, 4.34, 5.25], "O87": [2.31, 6.24, 1.68], "O88": [6.34, 3.89, 2.11], "O89": [6.27, 7.04, 4.18], "O90": [4.9, 2.24, 6.76], "O91": [5.87, 8.63, 8.04], "O92": [10.81, 4.87, 1.8], "O93": [6.27, 1.91, 0.17], "O94": [0.72, 1.14, 7.0], "O95": [8.09, 4.01, 0.23], "O96": [6.27, 10.57, 2.16], "O97": [10.72, 7.36, 6.23], "O98": [2.37, 8.43, 0.4], "O99": [3.75, 7.97, 5.53], "O100": [9.25, 10.14, 6.7], "O101": [8.51, 7.34, 7.49], "O102": [0.61, 8.02, 3.7], "O103": [9.55, 9.42, 9.36], "O104": [4.92, 3.32, 8.99], "O105": [7.22, 8.08, 9.89], "O106": [3.35, 6.57, 10.04], "O107": [1.63, 10.9, 9.43], "O108": [9.58, 1.03, 8.72], "Fe109": [5.45, 10.33, 9.9]}}, "gap_in_hse06_ev": 5.43, "gap_in_r2scan_ev": 4.33, "levels": [{"charges": "+4/+3", "above_valence_edge_in_hse06_ev": 0.8, "below_conduction_edge_in_hse06_ev": 4.63, "above_valence_edge_in_r2scan_ev": 0.65}, {"charges": "+3/+2", "above_valence_edge_in_hse06_ev": 2.33, "below_conduction_edge_in_hse06_ev": 3.1, "above_valence_edge_in_r2scan_ev": 1.79}, {"charges": "+2/+1", "above_valence_edge_in_hse06_ev": 3.92, "below_conduction_edge_in_hse06_ev": 1.51, "above_valence_edge_in_r2scan_ev": 2.84}, {"charges": "+1/0", "above_valence_edge_in_hse06_ev": 4.55, "below_conduction_edge_in_hse06_ev": 0.89, "above_valence_edge_in_r2scan_ev": 3.91}], "vertical_levels": [{"from_charge": "+4", "to_charge": "+3", "above_valence_edge_in_hse06_ev": 2.16, "below_conduction_edge_in_hse06_ev": 3.27}, {"from_charge": "+3", "to_charge": "+4", "above_valence_edge_in_hse06_ev": -0.52, "below_conduction_edge_in_hse06_ev": 5.95, "notes_on_hse06": ["Here it lies within the valence band."]}, {"from_charge": "+3", "to_charge": "+2", "above_valence_edge_in_hse06_ev": 3.45, "below_conduction_edge_in_hse06_ev": 1.98}, {"from_charge": "+2", "to_charge": "+3", "above_valence_edge_in_hse06_ev": 1.06, "below_conduction_edge_in_hse06_ev": 4.37}, {"from_charge": "+2", "to_charge": "+1", "above_valence_edge_in_hse06_ev": 4.96, "below_conduction_edge_in_hse06_ev": 0.47}, {"from_charge": "+1", "to_charge": "+2", "above_valence_edge_in_hse06_ev": 2.69, "below_conduction_edge_in_hse06_ev": 2.74}, {"from_charge": "0", "to_charge": "+1", "above_valence_edge_in_hse06_ev": 2.98, "below_conduction_edge_in_hse06_ev": 2.45}], "u_by_charge_in_hse06_ev": {"+3": 1.53, "+2": 1.6, "+1": 0.62}, "states_in_hse06": [{"charge": "+4", "unpaired_electrons": 4, "carriers": "on or beside the defect", "lowest_of_the_charges_tried_at_fermi_levels": "below 0.80 eV", "correction_included_in_hse06_ev": 2.08, "bonds_of_the_added_Fe": "O at 1.80, O at 1.82, O at 1.83, O at 1.91, O at 2.00 Å", "atoms_with_most_spin": [{"atom": "Fe109", "spin": 3.51}, {"atom": "O72", "spin": 0.14, "from_the_added_atom_angstrom": 2.0, "bonds": "Fe at 2.00, Hf at 2.11, Hf at 2.12, Hf at 2.34 Å"}], "other_minima": [{"uncorrected_energy_over_this_in_hse06_ev": 0.44, "unpaired_electrons": 6, "carriers": "some trapped elsewhere in the film"}], "unpaired_electrons_tried_in_either_method": [0, 2, 4, 6], "starts": {"HSE06": 2, "r²SCAN": 37}, "largest_force_ev_per_angstrom": 0.019, "relaxed_positions_of_atoms_that_moved_over_0.15_angstrom": {"Hf4": [10.2, 1.62, 2.56], "Hf6": [5.97, 1.4, 8.55], "Hf10": [2.79, 4.53, 9.05], "Hf11": [6.06, 4.32, 7.37], "Hf12": [6.15, 4.24, 10.62], "Hf16": [3.25, 9.49, 9.35], "Hf19": [2.35, 4.5, 1.9], "Hf21": [10.0, 4.33, 0.14], "Hf25": [6.87, 1.97, 2.35], "Hf30": [1.54, 1.17, 0.02], "Hf32": [9.6, 2.62, 7.67], "Hf35": [4.21, 10.63, 2.87], "O45": [2.33, 2.44, 1.5], "O47": [9.98, 4.14, 8.86], "O50": [10.66, 2.44, 0.66], "O51": [2.49, 2.5, 9.5], "O52": [8.69, 2.75, 3.18], "O55": [4.33, 5.34, 8.09], "O56": [8.65, 6.21, 1.41], "O58": [3.61, 8.14, 7.88], "O60": [7.32, 11.0, 9.91], "O64": [8.98, 2.14, 5.78], "O65": [1.42, 4.89, 10.62], "O68": [7.53, 2.61, 7.87], "O76": [3.41, 0.4, 0.73], "O77": [6.73, 5.41, 8.95], "O87": [2.31, 6.53, 1.68], "O92": [11.0, 4.93, 1.88], "O93": [5.79, 1.96, 0.49], "O95": [8.19, 3.63, 0.17], "O98": [2.38, 8.61, 0.27], "O99": [3.66, 7.93, 5.39], "O104": [5.27, 3.26, 9.03], "O107": [1.87, 10.97, 9.24], "O108": [9.97, 1.14, 9.05], "Fe109": [4.1, 13.22, 11.82]}}, {"charge": "+3", "unpaired_electrons": 5, "carriers": "on or beside the defect", "lowest_of_the_charges_tried_at_fermi_levels": "above 0.80 eV and below 2.33 eV", "correction_included_in_hse06_ev": 1.34, "bonds_of_the_added_Fe": "O at 1.92, O at 1.93, O at 2.02, O at 2.04, O at 2.08, O at 2.34 Å", "atoms_with_most_spin": [{"atom": "Fe109", "spin": 4.22}, {"atom": "O42", "spin": 0.18, "from_the_added_atom_angstrom": 1.9, "bonds": "Fe at 1.92, Hf at 2.16, Hf at 2.35, Hf at 2.35 Å"}, {"atom": "O93", "spin": 0.16, "from_the_added_atom_angstrom": 1.9, "bonds": "Fe at 1.93, Hf at 2.14, Hf at 2.20, Hf at 2.57 Å"}, {"atom": "O76", "spin": 0.12, "from_the_added_atom_angstrom": 2.0, "bonds": "Fe at 2.02, Hf at 2.12, Hf at 2.13, Hf at 2.76 Å"}], "unpaired_electrons_tried_in_either_method": [1, 3, 5], "starts": {"HSE06": 1, "r²SCAN": 20}, "largest_force_ev_per_angstrom": 0.027, "relaxed_positions_of_atoms_that_moved_over_0.15_angstrom": {"Hf4": [10.22, 1.66, 2.54], "Hf12": [6.11, 4.24, 10.62], "Hf19": [2.33, 4.36, 1.88], "Hf30": [1.5, 1.17, 0.06], "Hf35": [4.2, 10.62, 2.84], "O45": [2.15, 2.35, 1.58], "O50": [10.52, 2.37, 0.54], "O51": [2.58, 2.45, 9.59], "O56": [8.65, 6.24, 1.42], "O71": [2.42, 3.55, 7.36], "O76": [3.31, 0.22, 0.7], "O87": [2.31, 6.41, 1.68], "O93": [5.94, 1.93, 0.36], "O95": [8.15, 3.7, 0.17], "O104": [5.11, 3.32, 9.01], "O107": [1.84, 11.0, 9.23], "O108": [9.88, 1.12, 8.97], "Fe109": [4.12, 13.14, 11.68]}}, {"charge": "+2", "unpaired_electrons": 4, "carriers": "on or beside the defect", "lowest_of_the_charges_tried_at_fermi_levels": "above 2.33 eV and below 3.92 eV", "correction_included_in_hse06_ev": 0.75, "bonds_of_the_added_Fe": "O at 1.92, O at 2.01, O at 2.05, O at 2.07 Å", "atoms_with_most_spin": [{"atom": "Fe109", "spin": 3.63}], "unpaired_electrons_tried_in_either_method": [0, 2, 4], "starts": {"HSE06": 2, "r²SCAN": 25}, "largest_force_ev_per_angstrom": 0.017, "relaxed_positions_of_atoms_that_moved_over_0.15_angstrom": {"Hf12": [6.07, 4.23, 10.63], "Hf19": [2.28, 4.27, 1.88], "Hf30": [1.56, 1.17, 0.09], "Hf35": [4.2, 10.61, 2.86], "O76": [3.28, 0.2, 0.75], "O93": [6.1, 1.92, 0.27], "O95": [8.13, 3.84, 0.18], "O107": [1.75, 10.94, 9.31], "Fe109": [4.19, 13.06, 11.69]}}, {"charge": "+1", "unpaired_electrons": 3, "carriers": "on or beside the defect", "lowest_of_the_charges_tried_at_fermi_levels": "above 3.92 eV and below 4.55 eV", "correction_included_in_hse06_ev": 0.3, "bonds_of_the_added_Fe": "O at 1.95, O at 2.05, O at 2.08, O at 2.14, Hf at 2.66 Å", "atoms_with_most_spin": [{"atom": "Fe109", "spin": 3.08}, {"atom": "Hf30", "spin": -0.13, "from_the_added_atom_angstrom": 2.7, "bonds": "O at 1.99, O at 2.07, O at 2.09, O at 2.10, O at 2.16, O at 2.28, Fe at 2.66 Å"}], "other_minima": [{"uncorrected_energy_over_this_in_hse06_ev": 0.07, "unpaired_electrons": 3}, {"uncorrected_energy_over_this_in_hse06_ev": 0.32, "unpaired_electrons": 3}], "unpaired_electrons_tried_in_either_method": [1, 3, 5], "starts": {"HSE06": 3, "r²SCAN": 21}, "largest_force_ev_per_angstrom": 0.04, "relaxed_positions_of_atoms_that_moved_over_0.15_angstrom": {"Hf35": [4.22, 10.61, 2.83], "O45": [1.46, 2.27, 1.93], "O76": [3.28, 0.13, 0.73], "Fe109": [4.14, 13.08, 11.72]}}, {"charge": "0", "unpaired_electrons": 4, "carriers": "on or beside the defect", "lowest_of_the_charges_tried_at_fermi_levels": "above 4.55 eV", "bonds_of_the_added_Fe": "O at 2.03, O at 2.11, O at 2.14, O at 2.34, Hf at 2.82 Å", "atoms_with_most_spin": [{"atom": "Fe109", "spin": 3.47}, {"atom": "O76", "spin": 0.1, "from_the_added_atom_angstrom": 2.0, "bonds": "Fe at 2.03, Hf at 2.11, Hf at 2.12, Hf at 2.30 Å"}], "other_minima": [{"uncorrected_energy_over_this_in_hse06_ev": 0.11, "unpaired_electrons": 4}], "unpaired_electrons_tried_in_either_method": [0, 2, 4], "starts": {"HSE06": 2, "r²SCAN": 24}, "largest_force_ev_per_angstrom": 0.032, "relaxed_positions_of_atoms_that_moved_over_0.15_angstrom": {"Hf1": [1.86, 4.17, 5.35], "Hf2": [7.17, 9.04, 3.8], "Hf5": [7.0, 5.69, 2.13], "Hf6": [6.03, 1.38, 8.56], "Hf7": [8.79, 11.51, 10.71], "Hf9": [9.49, 3.97, 4.59], "Hf10": [2.72, 4.53, 9.2], "Hf11": [5.12, 4.28, 7.29], "Hf12": [5.85, 3.99, 10.64], "Hf14": [10.02, 9.2, 5.07], "Hf16": [3.41, 9.92, 10.01], "Hf18": [6.5, 9.36, 0.63], "Hf19": [2.13, 4.11, 1.75], "Hf20": [4.7, 9.59, 6.75], "Hf21": [9.79, 4.45, 0.07], "Hf22": [1.54, 9.25, 2.24], "Hf23": [10.46, 6.72, 2.81], "Hf24": [7.81, 9.05, 7.95], "Hf25": [6.98, 1.85, 2.49], "Hf27": [4.56, 6.4, 4.93], "Hf28": [4.07, 6.98, 1.41], "Hf29": [2.06, 7.55, 6.96], "Hf30": [1.1, 1.21, -0.24], "Hf31": [9.0, 8.03, 10.75], "Hf32": [9.82, 2.62, 7.5], "Hf33": [4.46, 2.57, 4.52], "Hf35": [4.44, 10.42, 2.99], "Hf36": [7.63, 0.91, 5.76], "O37": [6.07, 5.83, 6.34], "O39": [8.35, 10.6, 4.42], "O40": [10.95, 7.89, 1.08], "O42": [3.78, 3.67, 0.46], "O43": [8.78, 4.95, 6.29], "O44": [4.8, 8.45, 10.6], "O45": [1.56, 2.15, 1.54], "O47": [9.7, 4.16, 8.78], "O48": [5.66, 5.86, 0.5], "O49": [2.89, 3.8, 3.55], "O50": [10.0, 2.41, 0.33], "O51": [1.95, 2.59, 9.19], "O54": [5.42, 10.0, 4.7], "O55": [4.01, 5.83, 7.94], "O56": [8.82, 6.52, 1.54], "O57": [6.48, 1.98, 4.45], "O58": [3.48, 8.67, 8.25], "O59": [6.57, 10.68, 7.16], "O60": [7.13, 10.64, 9.67], "O61": [0.25, 5.17, 4.38], "O62": [8.01, 8.65, 5.86], "O64": [9.08, 2.29, 5.66], "O65": [1.21, 4.81, 10.53], "O66": [10.77, 10.89, 3.91], "O67": [6.57, 7.9, 2.05], "O68": [7.73, 2.03, 7.72], "O69": [8.54, 9.52, 0.96], "O71": [2.97, 3.74, 7.26], "O72": [4.59, 1.6, 2.71], "O73": [8.56, 0.9, 1.72], "O74": [10.99, 4.04, 6.48], "O75": [2.54, 6.02, 5.58], "O76": [4.61, -0.24, 0.55], "O77": [6.21, 5.12, 8.94], "O78": [4.89, 5.98, 2.97], "O79": [8.99, 7.86, 3.82], "O80": [1.03, 8.3, 8.76], "O81": [4.24, 0.34, 8.49], "O82": [0.37, 10.66, 1.24], "O83": [3.22, 10.87, 6.42], "O84": [2.33, -0.13, 3.36], "O85": [8.03, 5.34, 3.89], "O86": [4.62, 4.35, 5.25], "O87": [2.26, 6.18, 1.82], "O88": [6.22, 3.65, 2.04], "O89": [6.24, 7.46, 4.56], "O90": [5.01, 2.19, 6.68], "O91": [5.95, 8.25, 7.74], "O93": [6.93, 1.89, -0.19], "O95": [7.87, 4.52, 0.47], "O96": [6.53, 10.5, 2.44], "O99": [3.75, 8.1, 5.78], "O100": [9.31, 10.45, 6.87], "O101": [8.45, 7.09, 7.67], "O102": [0.76, 8.15, 3.72], "O104": [4.82, 3.05, 9.03], "O106": [3.28, 6.43, 10.18], "O107": [1.86, 10.89, 9.19], "O108": [10.0, 1.13, 9.01], "Fe109": [3.76, 12.6, 11.7]}}], "notes_on_the_results": {"caution": ["This cell began to crystallise in the search, at one charge or more, by the strength of its Bragg reflections. So its levels and bonds needn't be an amorphous film's, and its searched states are given no formation energy."]}}